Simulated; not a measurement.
{"formula": "Ba(SCN)Cl·H2O", "space_group": "Pnma", "property": "refractive index and optical absorption", "method": {"name": "r²SCAN+rVV10 by independent particles, moved to HSE06's gap, without excitons, local fields, phonons or spin–orbit coupling", "program": "dft", "known_error": "In our tests on 54 crystals with direct gaps over 1.2 eV, it missed the refractive index measured below the gap by 3% on average, while Abbe numbers were about a quarter too high, and absorption near the edge was often only half the measured."}, "notes": ["Local fields would lower the index and the absorption most for light polarised perpendicular to its layers. In our tests on four layered semiconductors, that index less the one within the layers was 0.2 to 0.6 too high, so a large birefringence may be half the real one, and a small one many times too small or of the wrong sign.", "The onsets share the error of HSE06's gap. In our tests on 19 crystals other than halides to which it gave over 6 eV, HSE06 missed the measured gap, mostly an edge of absorption, by 0.65 eV on average, and was usually too narrow.", "Coordinates of k are in the reciprocal axes of the conventional cell.", "The remaining notes are on the crystal's structure and ground state.", "The gap in r²SCAN+rVV10 is typically 20 to 30% too narrow, by our tests."], "structure": {"cell": {"a": 5.849, "b": 4.732, "c": 19.899}, "sites": [["Ba", "4c", 0.2392, 0.25, 0.0834], ["C", "4c", 0.1847, 0.25, 0.8528], ["O", "4c", 0.1654, 0.25, 0.2174], ["N", "4c", -0.0083, 0.25, 0.869], ["H", "8d", 0.1122, 0.0882, 0.2431], ["S", "4c", 0.4529, 0.25, 0.8298], ["Cl", "4c", 0.2389, 0.25, 0.4774]], "relaxed_in": "r²SCAN+rVV10", "starting_structure": "a calculated one from the Materials Project"}, "values": {"refractive_index_at_long_wavelengths": 1.79, "electronic_permittivity": 3.2, "refractive_index_at_589_nm": 1.82, "refractive_index_at_589_nm_by_polarisation": {"along a": 2.02, "along b": 1.71, "along c": 1.73}, "birefringence_at_long_wavelengths": 0.281, "birefringence_at_589_nm": 0.312, "abbe_number": 34, "onset_of_direct_absorption_at_1_per_μm_eV": 6.21, "onset_above_band_gap_eV": 0.08, "onset_of_direct_absorption_at_10_per_μm_eV": 6.23, "direct_absorption_at_589_nm_per_μm": 0, "efficiency_of_an_ideal_solar_cell_0.5_μm_thick_by_direct_absorption_percent": 0.0}, "ground_state": {"method": "r²SCAN+rVV10", "program": "dft", "energy_above_hull_meV_per_atom": 105, "magnetic_order": "none"}, "notes_on_the_results": {"notes": ["Every transition is moved up by 0.84 eV, which makes the least direct gap 6.21 eV, as in HSE06. The band gap in HSE06 is 6.13 eV, and without phonons nothing is absorbed between the two.", "The transition across r²SCAN+rVV10's least direct gap, at a point near k = (0, 0.19, 0.02), is weak: its Kane energy 2|p|²/m is 0.09 eV, as a mean over polarisations (0.00 along a, 0.00 along b and 0.27 along c). That is summed over the 2 transitions within about 0.03 eV of the lowest. The first transition at that point whose mean Kane energy is 1 eV or more lies 0.10 eV higher. But absorption is strong just above that gap, so the transition across the least direct gap doesn't describe the edge.", "Some polarisation reaches 1 per μm at 6.21 eV, and at 6.30 eV all of them do, a spread of 0.09 eV. By axis, it is first reached at 6.21 eV along a, 6.30 eV along b and 6.21 eV along c.", "Up to 13 eV, the mean ε₂, smoothed, has 5 peaks, of which the lowest in energy and the most prominent are 9.8 at 6.6 eV, 2.8 at 7.7 eV, 4.0 at 9.8 eV and 3.7 at 12.1 eV."]}, "run_times": {"this_property": ["HSE06 single point with band energies (32 atoms, 12 k-points, bands at 9 k-points): 54 s on 16 vCPUs (AMD EPYC).", "r²SCAN+rVV10 single point with independent-particle optics, 2 runs (32 atoms, 32 k-points): 22 s (1 k-point for the optics, 87 empty bands) and 6.5 min (130 empty bands) on 16 vCPUs (AMD EPYC).", "Together these used 2.1 vCPU-hours."]}}